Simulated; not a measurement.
{"film": "amorphous In–Zn oxide (In:Zn = 1:2)", "defect": "a proton", "series": "Protons in whole cells of amorphous In–Ga–Zn oxides, from film to film", "method": "Plane-wave PAW DFT in our DFT code, at the one k-point (¼, ¼, ¼) and at the film's own fixed lattice. r²SCAN found the structures, with the middle of a smooth cutoff at 330 eV in the searches and then at 540 eV. HSE06, DD-PBE0 and HISS are single points at those structures, at 510 eV. DD-PBE0 has 1/ε∞ = 0.249 of exact exchange, by the film's calculated ε∞, and HISS is a double range-separated hybrid. An even number of electrons was relaxed without spin, and then tested for a lower magnetic state in r²SCAN, but not in the hybrids. \"HSE06, relaxed\" has each structure converged again in HSE06. The search alone was at the k-point (½, ½, ½). A site is named by the metals about its O in the perfect film. The proton was relaxed from three starts on every O, and from more on the lower ones, with no anneal of the film. The hydride was relaxed in holes throughout the cell, and again about the lowest. A minimum or a hop wasn't kept if its atoms that move over 0.5 Å are 20 or more, and form a chain across the cell, and so join their own images. A glass can relax for good when it's disturbed. So at low or limiting minima the defect was undone and the film relaxed, and any gain of over 0.05 eV was added back there, and at each minimum that is nearer to that film than to the first. That test can miss a gain, so a low site may still owe some of its depth to one. It can also find a gain that a form hadn't taken, which puts that form too high. At −1, H was also searched throughout the cell as a hydroxyl beside two electrons that metals trap, mostly by drawing two metals together as the O between them made way. That search was at (¼, ¼, ¼), and passed over any form whose undoing left the glass itself lower. Each such form has its own correction for images. It had no hops, so how fast it arises is unknown. Hops between those minima were then tried in rounds, the likeliest to carry the flow first, by nudged elastic bands or from guessed saddles, and each saddle was converged and relaxed down both sides. It gets the lesser of their gains, and lies no lower than either. A converged elastic band also joins its own ends, at its top, and a low one that failed to was run longer, with twice the images. A band can step over a narrow saddle or a gain, or pass through a minimum or a hop that spans the cell, and so may join its ends too low. The search paired only minima whose O lie within 3.5 Å in the perfect film, and tried at most two hops between two O. But the film can shift two O together, so a last stage also allowed pairs whose O lie further apart, and any hop that was guessed to be low. It tried those that were likely to lower the way across, in up to six rounds. The long-range barrier is the top of the lowest way that was found from a site to its own periodic image, over the cell's lowest site, without the zero-point energy. The diffusivity D is that of one defect in equilibrium on the whole periodic network, as the mean of three axes. The search aims at the lowest way in any direction, so D is often that of one channel, which repeats from cell to cell. Rates are from harmonic transition-state theory with quantum modes and no thermal expansion, times Skodje and Truhlar's tunnelling factor for a parabolic barrier. A prefactor is one saddle's rate divided by exp(−barrier/kT), so it includes the zero-point energy, which the barrier leaves out. Every method's rate has r²SCAN's prefactor, in which any other mode within 15 cm⁻¹ of zero counts as 15. The modes are the whole cell's, at the search's settings. A site's share of the time includes its vibrations' free energy, and a rate from the lowest site counts only for that site's share. Only the sites and saddles that matter most were converged at 540 eV, and have their own hybrids and modes. The rest keep the search's energies, moved as those moved on average, though a hybrid can reorder them by a few tenths of an eV. A linear fit of ours, of the hybrids' energies to interatomic distances, then picked any further minima of charge +1 that a hybrid might put under the lowest, and up to three of those were converged too. One was passed over if it lay in another relaxed film, or if its own or a neighbour's undoing showed a gain in r²SCAN, or by that fit one of over half its depth in a hybrid. No value is the fit's. It also picked saddles to converge, where their assumed heights made a hybrid's way across seem too low or too high. A step's free energy is never taken as lower than that of either end. Where unconverged minima more than halved D in that way, the weightiest were converged too. A missed hop would make D too low, and a missed deeper site too high. A real film also has rarer and deeper sites than one cell, and other defects that trap, so fewer defects should move more slowly there. A formation energy has the Fermi level at the same method's conduction edge, with the atoms at rest, counts O from ½O₂ and H from ½H₂, and has Kumagai and Oba's correction for a charge's images, as the mean over the cell's converged structures at that charge. The level is the Fermi level at which the lowest forms that were found at the two charges tie, wherever they lie in the cell. It's counted from that edge, so one in the gap is negative. D at the edge is for the Fermi level at the conduction edge, if the proton freely becomes the cell's lowest hydride or, where that was searched, its lowest hydroxyl beside two trapped electrons, which are assumed not to move. It counts H's own three modes in each. A hydride can in fact hop, which may raise it by several decades where the (+1/−1) level is in the gap, while a lower form at −1 would lower it. In, Ga and Zn count as bonded to O within 2.65, 2.35 and 2.5 Å, and to H within 2.45, 2.2 and 2.25. A bond to O is broken or made if it passes that by 0.15 Å on both sides.", "film's_making": "The film is modelled by 7 cubic, periodic and stoichiometric cells of 156 atoms, with no surface and no hydrogen of their own. A learned potential cooled each from a melt, at 10 K/ps from 1,900 to 700 K, at no pressure. 1 more of this film's cells was dropped for beginning to crystallise. r²SCAN relaxed the cells to zero pressure, though a cube keeps a shear stress of about 1 GPa, and aged them: it put a vacancy (neutral, and +2) or a proton at each O, or a hydride beside each metal atom, relaxed, undid that and relaxed again, and kept any form that was over 0.04 eV lower with no O–O or metal–metal bond. A wider search can still find lower ones. A sputtered or ALD film isn't made so, and its structure may differ.", "known_errors": "In six cells of different compositions, r²SCAN's search went on with more starts at every O and about 70% more hops, but within its limits on which minima it pairs. That moved the barrier by at most 0.04 eV (3%), and D at 300 °C by at most 0.4 of a decade. An anneal by a learned potential, of 32 ps at up to 900 K, then led to a deeper site in two, by 0.12 and 0.18 eV (9 and 15% of the barrier, and about a decade in D), or in all six, by up to 0.5, if changes that span the cell count. In 14 cells the lowest site and the two weightiest saddles were converged again in a cell eight times as large, in r²SCAN at the lower cutoff and with no new search. The heights of 27 saddles moved by 0.12 eV (root mean square; 9% of the mean barrier), and by up to 0.3, while 1 didn't converge. None of those cells was of lowered density. Some of a site's depth in a hybrid may be a gain of the film's that r²SCAN lacks. The remaining tests were of single hops in such films. At the full cutoff and with opposite finite differences, 12 hops' r²SCAN prefactors moved by 0.08 of a decade (root mean square; 20%), but the harmonic approximation itself wasn't tested. At the same structures, 31 r²SCAN barriers differed in VASP by 0.05 eV (root mean square; 6%). Against the RPA at the same structures, 36 barriers of defects with H were on average 12% lower in r²SCAN, and 7 to 8% in HSE06 and DD-PBE0, while HISS's scattered by 12%. For 24 of bare vacancies, the root mean square difference was 5% in HSE06 and DD-PBE0, 10% in r²SCAN and 14% in HISS.", "lab_check": "For H⁺ in crystalline In₂O₃, HSE06's diffusivity at 450 °C was 6 times the measured one, within our bar of 30 times, but its activation energy was 44% (0.21 eV) too high, which misses our bar of 25%. In amorphous InGaZnO₄, HSE06's diffusivity (a geometric mean of eight cells) was off from four measured ones by a factor of 12 (from the logarithms' root mean square), within the bar of 30, being about 12 times too low at 100 °C and 19 times too high at 400. Its activation energy was 54% (0.44 eV) over the slope through those four, which misses the bar of 25%, and the other methods' were 46 to 68% over. The search was widened after the first comparison, in which HSE06 had a factor of 14 and 61%. The four are from one study, by way of a later paper's figure, of films rich in H whose ratio we took to be 1:1:1, and don't lie on one line: deuterium's slope up to 200 °C is 0.89 eV, and H's from 300 °C is 1.29. In crystalline ZnO, where we set no bar as measured slopes disagree, HSE06's diffusivity at 300 °C was about 85 times two measured ones, which traps may lower. Models of films' anneals and transistors' drift that were built on like calculations have missed their tests against measurements.", "cell": {"name": "cell 7", "atoms": "In24 Zn48 O84", "side_Å": 12.44, "film's_density_g/cm³": 6.17, "defects_per_cm³": "5e+20"}, "search": "384 relaxations and 445 tried hops (40 of them in the last stage) gave 445 minima and 337 saddles that were kept. Of those, 6 sites and 17 tops were converged at 540 eV and kept, which in r²SCAN at 300 °C have 98% of the defect's time and 84% of the resistance. The main ones are given.", "lowest_sites": [{"site": "O 150 (Zn4)", "hydrogen": [{"nearest_O_Å": 0.969, "next_O_Å": 2.63, "between_those_O_Å": 3.41, "nearest_O's_metals": "Zn at 1.97 Å (4 O), Zn at 2.02 Å (4 O), Zn at 2.19 Å (5 O)", "Bader_charge_e": 0.57}], "film's_change": {"furthest_move": "Zn by 1.21 Å", "move_over_0.5_Å": "2 Zn and 2 O", "bonds_broken": "4 Zn–O", "bonds_made": "3 Zn–O"}, "over_the_lowest_eV": {"r²SCAN": 0.0, "HSE06": 0.0, "DD-PBE0": 0.0, "HISS": 0.0, "HSE06, relaxed": 0.0}, "share_of_the_defect's_time_in_r²SCAN": {"100 °C": "45%", "400 °C": "33%"}, "notes": ["Here or in a minimum beside it the film itself has relaxed for good, for which 0.22 eV, from the search, was added to every method's energy."]}, {"site": "O 88 (In2Zn2)", "hydrogen": [{"nearest_O_Å": 1.016, "next_O_Å": 1.61, "between_those_O_Å": 2.62, "nearest_O's_metals": "Zn at 1.88 Å (4 O), In at 2.13 Å (5 O)", "Bader_charge_e": 0.62}], "film's_change": {"furthest_move": "Zn by 1.39 Å", "move_over_0.5_Å": "6 Zn and 5 O", "bonds_broken": "2 In–O and 13 Zn–O", "bonds_made": "1 In–O and 9 Zn–O"}, "over_the_lowest_eV": {"r²SCAN": 0.01, "HSE06": 0.08, "DD-PBE0": 0.08, "HISS": 0.0, "HSE06, relaxed": 0.07}, "share_of_the_defect's_time_in_r²SCAN": {"100 °C": "0%", "400 °C": "0%"}, "notes": ["Here or in a minimum beside it the film itself has relaxed for good, for which 0.14 eV, from the search, was added to every method's energy."]}, {"site": "O 150 (Zn4)", "hydrogen": [{"nearest_O_Å": 0.969, "next_O_Å": 2.66, "between_those_O_Å": 3.46, "nearest_O's_metals": "Zn at 1.97 Å (4 O), Zn at 2.03 Å (4 O), Zn at 2.17 Å (5 O)", "Bader_charge_e": 0.57}], "film's_change": {"furthest_move": "Zn by 1.20 Å", "move_over_0.5_Å": "2 Zn and 1 O", "bonds_broken": "2 Zn–O", "bonds_made": "2 Zn–O"}, "over_the_lowest_eV": {"r²SCAN": 0.03, "HSE06": 0.08, "DD-PBE0": 0.08, "HISS": 0.15, "HSE06, relaxed": 0.07}, "share_of_the_defect's_time_in_r²SCAN": {"100 °C": "36%", "400 °C": "38%"}, "notes": ["Here or in a minimum beside it the film itself has relaxed for good, for which 0.22 eV, from the search, was added to every method's energy."]}], "lowest_way_across_in_r²SCAN": {"steps": 32, "sites": "O 143 (In2Zn), O 87 (In2Zn2), O 88 (In2Zn2), O 79 (InZn3), O 108 (Zn4), O 150 (Zn4), O 89 (InZn3), O 143 (In2Zn)"}, "limiting_steps": [{"step": "the proton turns on its O", "top": "a saddle", "sites": ["Zn4"], "H_moves_Å": 2.39, "film's_change": {"furthest_move": "O by 0.47 Å"}, "hydrogen": [{"nearest_O_Å": 0.961, "next_O_Å": 2.6, "between_those_O_Å": 3.42, "nearest_O's_metals": "Zn at 1.92 Å (4 O), Zn at 1.99 Å (4 O)", "Bader_charge_e": 0.53}], "atoms_within_3.5_Å_of_the_moving_H_xyz": "H 0.00 0.00 0.00; O -0.84 -0.40 -0.25; Zn 1.80 0.63 0.91; Zn -0.68 -0.78 -2.13; Zn -2.41 0.37 0.68; O 1.41 2.18 -0.17; O 2.49 -0.93 0.13; O 0.94 0.99 2.53; Zn -0.83 0.40 2.95; In 0.68 2.38 -2.11; O 0.06 0.59 -3.33", "imaginary_wavenumber_cm⁻¹": 400, "over_the_lowest_site_eV": {"r²SCAN": 0.94, "HSE06": 1.0, "DD-PBE0": 1.0, "HISS": 1.0, "HSE06, relaxed": 1.01}, "prefactor_from_r²SCAN's_lowest_site_THz": {"100 °C": 4.2, "200 °C": 4.4, "300 °C": 4.5, "400 °C": 4.6}, "share_of_the_network's_resistance_in_r²SCAN": {"100 °C": "62%", "400 °C": "24%"}, "sets_the_barrier_in": ["HSE06", "DD-PBE0", "HISS", "HSE06, relaxed"]}, {"step": "the proton turns on its O", "top": "a saddle", "sites": ["Zn4"], "H_moves_Å": 2.38, "film's_change": {"furthest_move": "O by 0.46 Å"}, "hydrogen": [{"nearest_O_Å": 0.964, "next_O_Å": 2.31, "between_those_O_Å": 3.09, "nearest_O's_metals": "Zn at 1.92 Å (4 O), Zn at 2.00 Å (4 O)", "Bader_charge_e": 0.53}], "atoms_within_3.5_Å_of_the_moving_H_xyz": "H 0.00 0.00 0.00; O -0.76 -0.54 -0.26; Zn 1.80 0.88 0.53; O 0.68 2.19 -0.21; Zn -0.61 -0.61 -2.17; Zn -2.22 0.44 0.68; O 1.16 0.99 2.34; O 2.69 -0.77 0.15; Zn -0.56 0.55 3.05; Zn -0.74 -3.20 -0.71; In 0.74 2.51 -2.22; O -0.02 -2.49 -2.37; O -3.00 1.55 -0.70; O 0.21 0.67 -3.39; O -1.99 1.68 2.28", "imaginary_wavenumber_cm⁻¹": 400, "over_the_lowest_site_eV": {"HSE06": 1.15, "DD-PBE0": 1.15, "HISS": 1.23, "HSE06, relaxed": 1.13}, "prefactor_from_r²SCAN's_lowest_site_THz": {"100 °C": 19.0, "200 °C": 18.0, "300 °C": 18.0, "400 °C": 18.0}, "share_of_the_network's_resistance_in_r²SCAN": {"100 °C": "18%", "400 °C": "20%"}}, {"step": "the proton turns on its O", "top": "a saddle", "sites": ["In2Zn"], "H_moves_Å": 2.47, "film's_change": {"furthest_move": "O by 0.81 Å", "move_over_0.5_Å": "1 O", "bonds_broken": "1 In–O"}, "hydrogen": [{"nearest_O_Å": 0.976, "next_O_Å": 2.41, "between_those_O_Å": 2.94, "nearest_O's_metals": "Zn at 2.08 Å (4 O), In at 2.16 Å (6 O), In at 2.46 Å (6 O)", "Bader_charge_e": 0.57}], "atoms_within_3.5_Å_of_the_moving_H_xyz": "H 0.00 0.00 0.00; O 0.54 -0.70 -0.40; Zn 0.80 0.86 -1.75; In 0.57 -1.61 1.56; O 0.84 0.78 2.12; O 0.48 2.32 -0.45; O -1.47 -0.96 2.07; O -2.71 0.80 0.07; O -2.14 -1.19 -1.82; Zn -2.31 0.91 -1.78; Zn 0.23 2.61 1.64; O -0.75 1.37 -2.72; In 2.99 -0.79 -0.64; In -2.24 1.06 2.10; O 2.83 -1.27 1.42; O 2.39 0.11 -2.55", "imaginary_wavenumber_cm⁻¹": 305, "over_the_lowest_site_eV": {"r²SCAN": 0.97, "HSE06": 0.93, "DD-PBE0": 0.93, "HISS": 0.91, "HSE06, relaxed": 0.94}, "prefactor_from_r²SCAN's_lowest_site_THz": {"100 °C": 58.0, "200 °C": 58.0, "300 °C": 57.0, "400 °C": 57.0}, "share_of_the_network's_resistance_in_r²SCAN": {"100 °C": "16%", "400 °C": "10%"}, "sets_the_barrier_in": ["r²SCAN"]}], "long-range_barrier_eV": {"r²SCAN": 0.97, "HSE06": 1.0, "DD-PBE0": 1.0, "HISS": 1.0, "HSE06, relaxed": 1.0}, "its_range_across_methods": {"eV": 0.04, "percent_of_their_mean": 4}, "that_barrier_plus_the_lowest_site's_formation_energy_eV": {"r²SCAN": -0.44, "HSE06": -0.24, "DD-PBE0": 0.05, "HISS": 0.05, "HSE06, relaxed": -0.21}, "level_(+1/−1)_between_the_lowest_forms,_with_H⁻_alone_at_−1,_from_the_conduction_edge_eV": {"r²SCAN": 1.17, "DD-PBE0": 0.73, "HISS": 0.64, "HSE06, relaxed": 1.0}, "that_level_with_the_lower_of_H⁻_and_a_hydroxyl_beside_two_trapped_electrons_eV": {"r²SCAN": 0.85, "HSE06": 0.66, "DD-PBE0": 0.37, "HISS": 0.4, "HSE06, relaxed": 0.63}, "methods_agree_on_that_one's_sign": true, "note_on_it": "In r²SCAN it rests on a shallow trap, whose electrons the band may take in a larger cell.", "diffusivity": {"100 °C": {"log10_of_D_in_cm²/s": {"r²SCAN": -14.7, "HSE06": -15.4, "DD-PBE0": -15.4, "HISS": -15.2, "HSE06, relaxed": -15.5}, "range_in_decades": 0.8, "log10_of_D_at_the_edge": "the same", "proton's_over_deuteron's_in_r²SCAN": 1.5}, "200 °C": {"log10_of_D_in_cm²/s": {"r²SCAN": -12.0, "HSE06": -12.5, "DD-PBE0": -12.5, "HISS": -12.3, "HSE06, relaxed": -12.5}, "range_in_decades": 0.6, "log10_of_D_at_the_edge": "the same", "proton's_over_deuteron's_in_r²SCAN": 1.4}, "300 °C": {"log10_of_D_in_cm²/s": {"r²SCAN": -10.2, "HSE06": -10.6, "DD-PBE0": -10.6, "HISS": -10.5, "HSE06, relaxed": -10.6}, "range_in_decades": 0.4, "log10_of_D_at_the_edge": "the same", "proton's_over_deuteron's_in_r²SCAN": 1.4}, "400 °C": {"log10_of_D_in_cm²/s": {"r²SCAN": -8.9, "HSE06": -9.2, "DD-PBE0": -9.2, "HISS": -9.2, "HSE06, relaxed": -9.2}, "range_in_decades": 0.3, "log10_of_D_at_the_edge": "the same", "proton's_over_deuteron's_in_r²SCAN": 1.4}}, "Arrhenius_fit_of_D": {"activation_energy_eV": {"r²SCAN": 0.96}, "log10_of_D0_in_cm²/s": {"r²SCAN": -1.8, "HSE06": -1.5, "DD-PBE0": -1.6, "HISS": -1.8, "HSE06, relaxed": -1.5}}, "notes": ["The defect was undone at 79 minima of charge +1, and gains of up to 0.39 eV were added back at 33 of all 445. Without that, r²SCAN's barrier in the search would be 1.17 eV and not 0.97."], "run_times": ["rough r²SCAN relaxations of a search, in our DFT code, 25 runs (156 atoms): 21 to 313 s each on 8 vCPUs (AMD EPYC, Intel Xeon).", "rough r²SCAN searches for saddles, from guesses or nudged elastic bands, with their descents, in our DFT code, 135 runs (157 atoms): 27 to 136 s each on one H200.", "rough r²SCAN relaxations of a search, in our DFT code, 60 runs (156 atoms): 7 to 26 s each on one H200.", "rough r²SCAN nudged elastic bands with twice the images, and their saddles and descents, in our DFT code, 3 runs (157 atoms): 30 to 102 s each on one H200.", "rough r²SCAN searches for saddles, from guesses or nudged elastic bands, with their descents, in our DFT code, 40 runs (157 atoms): 58 to 664 s each on 8 vCPUs (AMD EPYC, Intel Xeon).", "rough r²SCAN nudged elastic bands with twice the images, and their saddles and descents, in our DFT code (157 atoms): 688 s on 8 vCPUs (AMD EPYC).", "r²SCAN relaxation and single point, in our DFT code, 6 runs (157 atoms): 11 to 24 s each on one H200.", "single points in HSE06, DD-PBE0, HISS, with the search for lower states, in our DFT code, 16 runs (157 atoms): 34 to 47 s each on one H200.", "HSE06 relaxation and single point, in our DFT code, 6 runs (157 atoms): 18 to 26 s each on one H200.", "the whole cell's rough r²SCAN force constants, by finite differences, in our DFT code, 16 runs (157 atoms): 92 to 171 s each on one H200.", "r²SCAN saddle search and single point, in our DFT code, 10 runs (157 atoms): 12 to 20 s each on one H200.", "HSE06 saddle search and single point, in our DFT code, 10 runs (157 atoms): 21 to 30 s each on one H200.", "the molecule H₂ in each method, in our DFT code (2 atoms): 80 s on one H200.", "r²SCAN saddle search and single point, in our DFT code, 7 runs (157 atoms): 159 to 464 s each on 8 vCPUs (AMD EPYC, Intel Xeon).", "single points in HSE06, DD-PBE0, HISS, with the search for lower states, in our DFT code, 7 runs (157 atoms): 41 to 72 s each on one H100.", "HSE06 saddle search and single point, in our DFT code, 7 runs (157 atoms): 22 to 42 s each on one H100.", "the whole cell's rough r²SCAN force constants, by finite differences, in our DFT code, 7 runs (157 atoms): 109 to 172 s each on one H100."]}